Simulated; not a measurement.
{"formula": "SrSnTa2O7", "space_group": "I-4m2", "property": "dielectric response", "method": {"name": "r²SCAN perturbation theory, at 0 K", "program": "dft", "known_error": "In our tests against measurements, in r²SCAN, electronic permittivities over 5, in transition metals' compounds, were typically 16% too high (12 crystals)."}, "notes": ["In our tests on crystals that have gaps under 1.5 eV and no Pb or Bi, the electronic permittivity was up to 40% off.", "The indices and the reflectance, at normal incidence, hold well below the gap and above the vibrations, and the polarisability is by Clausius and Mossotti's relation. A single permittivity is a mean over directions, and the single index and the reflectance follow from the mean electronic permittivity. The principal indices are listed lowest first, and the birefringence is their spread.", "Tensors have x along a and y in the plane of a and b, and a Born tensor is that of the atom at its site's listed position, with a row for each direction of the field. An element's sites are numbered in the structure's order.", "The listed frequencies are harmonic, at Γ and transverse, with each degenerate set given once, and a negative one is imaginary. Stability away from Γ wasn't calculated.", "The values leave out spin–orbit coupling."], "caution": "Some of these results are doubtful; see the notes after them.", "structure": {"cell": {"a": 3.952, "c": 20.946}, "sites": [["Sr", "2a", 0, 0, 0], ["Sn", "2c", 0, 0.5, 0.25], ["Ta", "4e", 0, 0, 0.4007], ["O", "2b", 0, 0, 0.5], ["O", "4e", 0, 0, 0.3099], ["O", "4f", 0, 0.5, 0.0915], ["O", "4f", 0, 0.5, 0.5879]], "relaxed_in": "r²SCAN", "starting_structure": "a calculated one from the Alexandria database"}, "values": {"static_permittivity": null, "electronic_permittivity": 5.05, "ionic_permittivity": null, "refractive_index": 2.25, "principal_refractive_indices": [2.232, 2.232, 2.276], "birefringence": 0.044, "reflectance_below_the_gap": 0.147, "electronic_polarisability_Å3_per_formula_unit": 22.4, "static_permittivity_tensor": null, "electronic_permittivity_tensor": [[4.98, 0, 0], [0, 4.98, 0], [0, 0, 5.18]], "born_charges_e": [{"site": "Sr", "mean": 2.54, "tensor": [[2.52, 0, 0], [0, 2.52, 0], [0, 0, 2.59]]}, {"site": "Sn", "mean": 3.03, "tensor": [[3.08, 0, 0], [0, 3.08, 0], [0, 0, 2.92]]}, {"site": "Ta", "mean": 7.98, "tensor": [[7.85, 0, 0], [0, 8.07, 0], [0, 0, 8.03]]}, {"site": "O1", "mean": -3.23, "tensor": [[-2.11, 0, 0], [0, -2.11, 0], [0, 0, -5.48]]}, {"site": "O2", "mean": -2.83, "tensor": [[-0.46, 0, 0], [0, -3.45, 0], [0, 0, -4.59]]}, {"site": "O3", "mean": -3.23, "tensor": [[-6.23, 0, 0], [0, -1.64, 0], [0, 0, -1.81]]}, {"site": "O4", "mean": -3.09, "tensor": [[-1.68, 0, 0], [0, -5.95, 0], [0, 0, -1.65]]}], "infrared_active_frequencies_cm-1": [-63, 56, 83, 104, 124, 136, 162, 194, 225, 268, 299, 305, 522, 559, 582, 753], "permittivity_that_each_adds": null, "other_optical_frequencies_cm-1": [145, 257, 426, 746], "highest_polar_longitudinal_frequency_cm-1": 771}, "ground_state": {"method": "r²SCAN", "program": "dft", "energy_above_hull_meV_per_atom": 126, "magnetic_order": "none"}, "notes_on_the_results": {"notes": ["The static permittivity is too unsure to count as a result. A vibration at Γ is imaginary, at 63i cm⁻¹, so in r²SCAN the crystal would distort, unless zero-point motion or heat holds it. The ions' response holds only at a minimum. Moving the atoms along the vibration at 63i cm⁻¹ would lower the space group to Cm or C2, or further, depending on how its components are combined. From the electrons and the real vibrations alone, the static permittivity would be 90.0 in the plane of a and b and 42.2 along c, with a mean of 74.1. That leaves out a polar vibration that came out imaginary or at zero, so a real crystal's value may be far higher for a field along that vibration's dipole.", "The lowest optical vibration's kinetic energy is 86% O, and the highest one's 99% O.", "By site, the lowest vibration's kinetic energy is 80% O2.", "The remaining notes are on the crystal's structure and ground state.", "At its size, the gap in r²SCAN is typically 20 to 40% too narrow, by our tests, and can be under half the real one."]}, "run_times": {"this_property": ["r²SCAN DFPT Γ-point phonons, permittivity and Born charges with their ground state (11 atoms, 100 k-points, further k-points of its own for the field's response): 43 s on 16 vCPUs (Intel Xeon)."]}}